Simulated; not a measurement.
{"formula": "Y2Ru3Ga", "space_group": "R-3m", "property": "plasma frequency and Fermi velocity", "method": {"name": "r²SCAN", "program": "The DFT code and BoltzTraP2 26.3.1", "known_error": "In our tests on 28 metals, its plasma frequencies missed the measured ones by 13% in the median and were mostly too high, most of all in the magnets Fe and FeSn, at 1.7 and 2.6 times the measured."}, "notes": ["BoltzTraP2 interpolated the bands from 231 irreducible k-points. The sums over the Fermi surface are at 300 K, without spin–orbit coupling. The plasma frequency is Drude's, unscreened. All electrons are taken to have one mean free path λ, which isn't calculated. Correlations that make electrons heavier are left out.", "These are the figures of the magnetic order that is given, and can change much with that order.", "The remaining notes are on the crystal's structure and ground state.", "r²SCAN can give a metal moments that are too large, or that the real one lacks, and can choose the wrong order."], "caution": "The crystal's structure or ground state is in some doubt; see the notes after the results.", "structure": {"cell": {"a": 5.404, "c": 12.753}, "sites": [["Y", "6c", 0, 0, 0.3759], ["Ru", "9d", 0.5, 0, 0.5], ["Ga", "3a", 0, 0, 0]], "relaxed_in": "r²SCAN", "starting_structure": "a calculated one from the Alexandria database"}, "values": {"plasma_frequency_eV": 4.03, "rms_fermi_velocity_1e5_m_per_s": 4.31, "resistivity_times_mean_free_path_1e-16_ohm_m2": 13.9, "lowest_plasma_frequency_eV": 3.92, "highest_plasma_frequency_eV": 4.24, "resistivity_times_mean_free_path_along_best_axis_1e-16_ohm_m2": 13.9, "resistivity_times_mean_free_path_along_worst_axis_1e-16_ohm_m2": 14.0, "spin_polarisation_of_current_percent": -3}, "ground_state": {"method": "r²SCAN", "program": "dft", "energy_above_hull_meV_per_atom": 2, "magnetic_order": "ferromagnetic", "kind_of_order_is_decided_in_this_method": false}, "notes_on_the_results": {"notes": ["The plasma frequency is 3.92 eV in the ab plane and 4.24 along c, with a root mean square of 4.03.", "The resistivity times λ is 13.9 × 10⁻¹⁶ Ω m² in the ab plane and 14.0 along c, with a harmonic mean of 13.9.", "The mean plasma frequency is 2.81 eV for the majority spin and 2.89 eV for the minority spin, which add in squares. In these sums the two spins have 0.35 and 0.25 states per eV and atom, with root-mean-square velocities of 3.93 and 4.80 × 10⁵ m/s. With one relaxation time, the current's spin polarisation is 3%, in favour of the minority spin.", "The remaining notes are on the crystal's structure and ground state.", "The magnetic order is undecided, since the lowest states are too close to rank with confidence.", "The ground state leaves out spin–orbit coupling, which is strong on Ru, and can change or remove the moments, and with them the order and any gap."]}, "run_times": {"this_property": ["r²SCAN single point with band energies, 3 runs (6 atoms, 1,024 k-points, spin-polarised): from 12 s (bands at 85 k-points) to 18 s (bands at 320 k-points) on 16 vCPUs (AMD EPYC), summing to 46 s.", "BoltzTraP2, band interpolation and Boltzmann transport, 2 runs (6 atoms, 14 bands): 6 s (85 irreducible k-points) and 7 s (231 irreducible k-points) on 4 vCPUs (Intel Xeon).", "Together these used 13 vCPU-minutes."]}}